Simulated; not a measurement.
{"formula": "K2SiO3", "space_group": "Cmce", "property": "relaxed structure and formation energy", "method": {"name": "r²SCAN", "program": "dft", "known_error": "On oxides and halides in our tests, it missed measured formation enthalpies by 0.07 eV per atom and volumes by 1% on average. Its competing phases and elements may have used any of our builds. Put on one zero, their energies agreed within 0.13 meV per atom in nine of ten, but about one magnetic run in fifty ended in another state."}, "notes": ["A learned potential took the relaxation's first steps, and DFT finished it. No distortion of lower symmetry was looked for, except any that an order of spins or orbitals brings, so the crystal may be unstable against one.", "The hull is built from a list of measured and predicted phases of these elements, in the same method. Most of those were relaxed by a learned potential and then loosely by DFT, which in a few left the potential's cell as it was.", "A label such as K1 counts that element's sites, in the structure's order.", "The formation energy is relative to bcc K, diamond Si and O₂ molecules.", "The gap in r²SCAN is typically 20 to 30% too narrow, by our tests."], "values": {"formation_energy_eV_per_atom": -2.538, "energy_above_hull_meV_per_atom": 0, "cohesive_energy_eV_per_atom": 5.02, "band_gap_eV": 5.03, "gap_is_direct": true, "least_direct_gap_eV": 5.03, "density_g_per_cm3": 2.72, "volume_Å3_per_atom": 15.67, "magnetic_order": "none", "dimensions_of_bonding": 3, "is_polar": false, "nearest_neighbours_Å": {"Si–O": 1.6, "K–O": 2.68}, "neighbours": {"K1": "7 O at 2.68 to 3.14 Å [2 more O at 3.76 Å]", "K2": "7 O at 2.70 to 2.87 Å", "Si": "4 O (2 at 1.60 and 2 at 1.69 Å) [SiO₄ tetrahedron, angles 105 to 117°]", "O1": "2 Si at 1.69 Å (156° apart) and 4 K (2 at 2.82 and 2 at 3.14 Å)", "O2": "1 Si at 1.60 Å and 5 K at 2.70 to 2.80 Å", "O3": "1 Si at 1.60 Å and 5 K at 2.68 to 2.89 Å"}, "shortest_distances_of_other_pairs_Å": {"K–Si": 3.18, "Si–Si": 3.29, "K–K": 3.46}, "lowest_mixture_of_other_formulas": [{"formula": "K6Si2O7", "space_group": "P2_1/c", "share_of_atoms": 0.625, "formation_energy_eV_per_atom": -2.369, "structure_is_from": "the Materials Project"}, {"formula": "K2Si2O5", "space_group": "P2_1/c", "share_of_atoms": 0.375, "formation_energy_eV_per_atom": -2.738, "structure_is_by_analogy": true}], "energy_above_that_mixture_meV_per_atom": -30}, "measured": ["Measured on K2SiO3 (orthorhombic): density 2.417 g/cm³.", "Measured on K2SiO3 (orthorhombic): formation enthalpy -1589.9 kJ/mol (298 K).", "Measured on K2SiO3 (phase not stated): formation enthalpy -2.581 eV/atom (single crystal, 298 K).", "Measured on K2SiO3 (phase not stated): formation enthalpy -372.5 kcal/mol (298 K, crystalline, from the elements).", "Measured on K2SiO3 (P21/c): volume 16.80 Å³/atom (diffraction)."], "structure": {"cell": {"a": 5.34, "b": 11.352, "c": 12.41}, "sites": [["K", "8f", 0, 0.0553, 0.1351], ["K", "8f", 0, 0.1311, 0.5709], ["Si", "8f", 0, 0.2404, 0.3277], ["O", "8e", 0.25, 0.2719, 0.25], ["O", "8f", 0, 0.1023, 0.3549], ["O", "8f", 0, 0.1705, 0.9276]], "relaxed_in": "r²SCAN", "before_relaxation": {"source": "a guess, made by putting other elements into another crystal's structure, and relaxing or resizing it with learned potentials", "space_group": "Cmce", "cell": {"a": 5.331, "b": 11.418, "c": 12.517}, "sites": [["K", "8f", 0, 0.0537, 0.1365], ["K", "8f", 0, 0.1325, 0.571], ["Si", "8f", 0, 0.239, 0.3274], ["O", "8e", 0.25, 0.2692, 0.25], ["O", "8f", 0, 0.1019, 0.3559], ["O", "8f", 0, 0.171, 0.9254]]}}, "notes_on_the_results": {"notes": ["Through its 4 O, Si shares corners with 2 Si (Si–O–Si 156°). That count leaves out K.", "The K₂Si₂O₅ in the mixture lies 4 meV per atom below a measured form, which is in space group Cc (COD 2003026).", "Another structure of this formula, a measured one (COD 1530995) in space group P2_1/c, lies 5 meV per atom above the crystal, which counts as a tie, and its volume is about 6% larger.", "The relaxed crystal is itself among the listed phases, one built by analogy with a form of K₂CoO₃.", "No moments survive from a start with parallel spins.", "The band gap is direct, at Γ."]}, "run_times": {"relaxation_and_ground_state": ["The learned potential PET-MAD, first guess at the structure, which DFT may not use (24 atoms): 12 s on 4 vCPUs (AMD EPYC).", "r²SCAN single point (24 atoms, 24 k-points, spin-polarised): 24 s on 4 vCPUs (Intel Xeon).", "r²SCAN single point (24 atoms, 147 k-points): 10 s on 16 vCPUs (Intel Xeon).", "r²SCAN relaxation (24 atoms, 24 k-points, 6 steps): 14 s on 16 vCPUs (Intel Xeon).", "r²SCAN single point with band energies (24 atoms, 24 k-points, bands at 56 k-points): 13 s on 16 vCPUs (Intel Xeon).", "r²SCAN single point with band energies (24 atoms, 24 k-points, bands at 4 k-points): 19 s on 4 vCPUs (Intel Xeon).", "Together these used 14 vCPU-minutes."]}}